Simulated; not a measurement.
{"formula": "C14H12CoN4", "space_group": "C2/c", "property": "orbital make-up of the electronic states", "method": {"name": "r²SCAN+rVV10, with Löwdin's projections of the states", "program": "our DFT code", "known_error": "In our tests on 61 crystals, our DFT code and VASP agreed within 0.05 eV on a centre and 1 point on a share nine times in ten, but another choice of orbitals often changes a share by 10 to 60% of itself, and typically moves a centre by 0.1 eV, or by 0.3 for an early metal's d and 0.7 for a metal's p."}, "notes": ["Our DFT code projects the states on free atoms' orbitals, made orthogonal by Löwdin's method, and our own script averages over energy, so counts and shares are approximate.", "A shell's centre is the mean energy of the middle 80% of its filled states, over all its element's atoms, and its marks are the means around their 10% and 90% points. Its count includes its share of the bonds, so a formally empty shell has one too.", "What a shell has below the lowest energy that is counted, as in the 2s bands of N, O and F, is left out, so its count can be short.", "Energies are from the valence-band top, and states are counted down to −12 eV. A shell may have gaps between its marks, so its centre is a mean and needn't be a level. Weight in a distant band can pull a mark far out, and the centre too.", "The shares of the highest filled and the lowest empty state are means over any states that are degenerate with them. Those within 0.3 eV can differ, since a flatter band nearby can outweigh that state.", "The rest of the states lies in shells that aren't named, such as most elements' outer s, or in no orbital, as between the atoms. Most metals' empty p shells aren't projected on, so their neighbours' counts and shares take in part of that weight.", "The remaining notes are on the crystal's structure and ground state.", "Without a U, the gap in r²SCAN+rVV10 of a compound with moments on an open d shell can be several times too narrow.", "r²SCAN+rVV10 can choose the wrong magnetic order, or give one to a crystal that really has none."], "caution": "The crystal's structure or ground state is in some doubt; see the notes after the results.", "values": {"filled_shells": {"Co 3d": {"electrons_per_atom": 7.3, "centre_eV": -2.23, "lower_mark_eV": -5.2, "upper_mark_eV": -0.5}, "C 2p": {"electrons_per_atom": 2.8, "centre_eV": -5.23, "lower_mark_eV": -9.8, "upper_mark_eV": -1.4}, "N 2p": {"electrons_per_atom": 3.4, "centre_eV": -5.14, "lower_mark_eV": -9.8, "upper_mark_eV": -1.5}, "H 1s": {"electrons_per_atom": 0.7, "centre_eV": -6.06, "lower_mark_eV": -10.0, "upper_mark_eV": -3.7}}, "shares_within_0.3_eV_of_the_valence_band_top_percent": {"C 2p": 47, "Co 3d": 36, "N 2p": 14, "H 1s": 1, "the rest": 1}, "shares_within_0.3_eV_of_the_conduction_band_bottom_percent": {"Co 3d": 75, "C 2p": 8, "N 2p": 8, "the rest": 8}, "shares_of_the_highest_filled_state_percent": {"C 2p": 45, "Co 3d": 39, "N 2p": 14, "H 1s": 1, "the rest": 1}, "shares_of_the_lowest_empty_state_percent": {"Co 3d": 78, "N 2p": 7, "C 2p": 6, "H 1s": 1, "the rest": 9}}, "structure": {"cell": {"a": 24.757, "b": 7.511, "c": 7.214, "beta": 89.92}, "sites": [["Co", "4e", 0, 0.0314, 0.25], ["C", "8f", 0.0979, 0.2229, 0.1268], ["C", "8f", 0.1037, 0.1341, 0.8384], ["C", "8f", 0.1348, 0.2083, 0.9803], ["C", "8f", 0.1981, 0.3306, 0.647], ["C", "8f", 0.1933, 0.2338, 0.9851], ["C", "8f", 0.2237, 0.2877, 0.8298], ["C", "8f", 0.2207, 0.1968, 0.1505], ["N", "8f", 0.0495, 0.1566, 0.0779], ["N", "8f", 0.0535, 0.1002, 0.8982], ["H", "8f", 0.1042, 0.2727, 0.2657], ["H", "8f", 0.1154, 0.0988, 0.6993], ["H", "8f", 0.1604, 0.4048, 0.664], ["H", "8f", 0.1884, 0.2086, 0.5708], ["H", "8f", 0.1974, 0.1493, 0.2683], ["H", "8f", 0.2253, 0.4089, 0.5606]], "relaxed_in": "r²SCAN+rVV10", "starting_structure": "a measured one from the Crystallography Open Database"}, "ground_state": {"method": "r²SCAN+rVV10", "program": "our DFT code", "energy_above_hull_meV_per_atom": 210, "magnetic_order": "antiferromagnetic"}, "notes_on_the_results": {"notes": ["The remaining notes are on the crystal's structure and ground state.", "The crystal's relaxation moved far from the starting structure.", "Its volume ends 12% smaller and its cell's b ends 14% shorter than in the measured structure from which it began, which is beyond the usual error."]}, "run_times": {"this_property": ["Our DFT code, r²SCAN+rVV10 single point with density of states (62 atoms, 4×4×4 k-mesh, 8×8×8 k-mesh for the density of states, spin-polarised): 20 min on 16 vCPUs (AMD EPYC)."]}}